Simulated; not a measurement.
{"formula": "PbB4O7", "space_group": "Pmn2_1", "property": "point defect", "of": {"defect": "B vacancy", "site": ["B", "4b", 0.2485, 0.8233, 0.9653]}, "method": {"name": "r²SCAN supercell at one k-point, searched from several starting structures in PBEsol, corrected for its size, and set against HSE06's band edges", "program": "VASP 6.6.1, with our DFT code for the band edges and the permittivity, and pydefect 0.10.1 for the correction"}, "notes": ["The remaining notes are on the crystal's structure and ground state.", "The gap in r²SCAN is typically 20 to 30% too narrow, by our tests.", "With spin–orbit coupling a gap in r²SCAN is usually too narrow, so it needn't be nearer the real one than the gap without."], "caution": "Some of these results are doubtful; see the notes after them.", "values": {"host_band_gap_eV": 5.63, "stable_charges": [3, 1, -1, -2, -3], "further_charges_may_be_stable": true, "transition_levels": [{"charges": "+3/+1", "above_valence_band_eV": 0.17, "below_conduction_band_eV": 5.45}, {"charges": "+1/-1", "above_valence_band_eV": 0.99, "below_conduction_band_eV": 4.64}, {"charges": "-1/-2", "above_valence_band_eV": 1.68, "below_conduction_band_eV": 3.94}, {"charges": "-2/-3", "above_valence_band_eV": 1.7, "below_conduction_band_eV": 3.93}], "formation_energy_with_fermi_level_at_valence_band_top_eV": {"+3": 3.27, "+2": 3.64, "+1": 3.62, "0": 4.62, "-1": 5.59, "-2": 7.27, "-3": 8.97}, "formation_energy_with_fermi_level_in_mid_gap_eV": 0.53, "growth_for_these_energies": {"favours_the_defect": "most", "chemical_potentials_from_elements_at_0_K_eV": {"B": -4.96}, "in_equilibrium_with": ["O₂ gas at 1000 K and 1 bar", "solid Pb₆B₁₀O₂₁ from the Materials Project"]}, "opposite_growth": {"chemical_potentials_from_elements_at_0_K_eV": {"B": -0.88}, "in_equilibrium_with": ["elemental Pb", "solid B₂O₃ from the Materials Project"], "adds_to_formation_energy_eV": 4.08}, "unpaired_electrons": {"+3": 0, "+1": 0, "-1": 0, "-2": 1, "-3": 0}, "capture_of_a_carrier": {"charge_before": -2, "captures": "electron", "zero_phonon_line_eV": 3.93, "relaxation_energy_eV": 1.17, "mean_phonon_energy_meV": 80, "huang_rhys_factor": 14.7, "classical_barrier_to_nonradiative_capture_eV": 1.61, "emission_peak_if_radiative_eV": 2.75, "emission_width_at_300_K_eV": 0.75}}, "structure": {"cell": {"a": 10.858, "b": 4.46, "c": 4.249}, "sites": [["Pb", "2a", 0, 0.1962, 0], ["B", "4b", 0.1221, 0.6741, 0.4926], ["B", "4b", 0.2485, 0.8233, 0.9653], ["O", "2a", 0, 0.7641, 0.3852], ["O", "4b", 0.1367, 0.7304, 0.8245], ["O", "4b", 0.1446, 0.3609, 0.419], ["O", "4b", 0.2194, 0.872, 0.3197]], "relaxed_in": "r²SCAN", "starting_structure": "a measured one from the Crystallography Open Database"}, "ground_state": {"method": "r²SCAN", "program": "our DFT code", "energy_above_hull_meV_per_atom": 0, "magnetic_order": "none"}, "notes_on_the_results": {"notes": ["Charges from +3 to −3 were calculated, in a supercell of 120 atoms whose images lie 9.6 Å apart. There, at one mean-value k-point, away from Γ, VASP relaxed 53 defect structures with PBEsol, and then, with r²SCAN, the best at each charge that the defect held. A relaxation stops, often at its first step in the second functional, once it is predicted to gain under 4 meV more in the first or 8 meV in the second, and that gain is counted. One that runs out of steps may have up to 50 meV left. The size correction (after Kumagai and Oba) uses a static permittivity of 12 to 22 by axis. Of two sites it is on the one that is lowest at a charge of −3, by 0.81 eV in PBEsol. Its other charges were started only there, and on another site its levels may differ.", "Aligned by the mean electrostatic potential, HSE06's valence-band top lies 0.65 eV below r²SCAN's, and its conduction-band bottom 0.17 eV above r²SCAN's, whose gap is 4.80 eV with the supercell's settings. These values leave out spin–orbit coupling, which narrows the ground state's gap by 0.58 eV. Unless it is said below, a deep level stays put while those edges move, so its depth changes by that edge's shift.", "The level (+3/+1) takes more than one electron at once (negative U), and there the charge +2 lies 0.19 eV higher. The level (+1/−1) takes more than one electron at once, but there the charge 0 lies 0.02 eV higher, so near that a negative U isn't shown.", "At a charge of −3, its 4 nearest O (at first 1.42 to 1.55 Å away) move about 0.25 Å outwards. At a charge of −2, with one unpaired electron and 78% of the atoms' spin on two O, its 4 nearest O (at first 1.42 to 1.55 Å away) move about 0.15 Å outwards. At a charge of −1, its 4 nearest O (at first 1.42 to 1.55 Å away) move by up to 0.2 Å outwards and 0.2 Å inwards, and two O have formed a bond of 1.50 Å. At a charge of +1, one O atom nearby moves 1.3 Å, into the empty site, and then has 2 O at 1.40 to 1.53 Å. At a charge of +3, one O atom nearby moves 1.1 Å towards the site, and then has 2 O at 1.33 to 1.49 Å, while one other O atom moves 1.1 Å towards the site, and 4 atoms have between them formed 3 O–O bonds of 1.33 to 1.49 Å.", "At a charge of −2 the defect can capture an electron from the conduction-band bottom, which frees 3.93 eV. The atoms then move, by 3.6 amu^½ Å in mass-weighted distance, and give 1.17 eV to phonons, so the emission peaks at 2.75 eV. Of that relaxation, 0.39 eV is the correction for the cell's size, mostly for the ions' polarisation beyond it. The motion and its forces are only those within the cell. By the forces that set off that motion, the phonons' mean energy is 80 meV, and so the Huang–Rhys factor is 15. That makes the band 0.72 eV wide at half its height in the cold, and 0.75 eV at 300 K. The two states' parabolas cross 1.6 eV up, which is the classical barrier to capture without light. Any error in HSE06's gap passes into these energies. Stiff modes rule the phonons' mean energy, so the Huang–Rhys factor is a lower bound. In our tests in GaN, this method's emission peaks were 0.15 to 0.9 eV too low.", "At a charge of −1 or above, the vacancy's holes can bond the anions around it in many ways. So further starting structures brought those anions together, or moved one towards the empty site. The most promising new structures, if any, were also relaxed in r²SCAN, and count where it finds them clearly lower. A still lower one isn't ruled out. That near the valence-band top, and at so high a charge, (+3/+1) may not lie in the gap at all, given the error of the correction for the cell's size.", "O₂ is taken as no richer than at 1000 K and 1 bar, and all else is at 0 K. With the Fermi level less than 2.64 eV below the conduction-band bottom its energy is below zero, so it would form until it had pushed the Fermi level back.", "The level (+3/+1) lies inside r²SCAN's own valence band, and would leave the gap if it moved with that edge to HSE06's. By this method, the last hole at a charge of +3 is bound hardly more deeply, if at all, than one that traps itself in the perfect crystal, which gains 0.31 eV with its self-interaction avoided. So it may belong or pass to the host, and that charge may not be stable. The charge −2 is stable by only 0.01 eV, which is within this method's error, so it may not be stable at all. Only the nearest neighbours are listed, so longer bonds may be left out. In such a compound of Pb, HSE06's gap may be too wide as well as too narrow, and the levels' depths err with it. The edges' error also passes into the formation energies of charged states, and of those with a shallow or localised carrier."], "on_the_method": {"known_error": "This sort of defect wasn't checked systematically, but donors' levels deeper than 0.1 eV were 0.4 eV from measured ones on average, and anion vacancies' 0.6 eV; formation energies were 0.5 eV off for Schottky and Frenkel pairs, nearly all in halides, and a like calculation of neutral oxygen vacancies was 0.8 eV off."}}, "run_times": {"this_property": ["Our DFT code, r²SCAN single point (24 atoms, 60 k-points): 11 s on 4 vCPUs (AMD EPYC).", "Our DFT code, HSE06 single point with band energies (24 atoms, 36 k-points, bands at 3 k-points): 42 s on 16 vCPUs (AMD EPYC).", "Our DFT code, r²SCAN single point with band energies (24 atoms, 147 k-points, bands at 4 k-points): 23 s on 4 vCPUs (Intel Xeon).", "Our DFT code, r²SCAN DFPT Γ-point phonons, permittivity and Born charges with their ground state (24 atoms, 60 k-points, further k-points of its own for the field's response): 50 s on 16 vCPUs (AMD EPYC).", "pydefect, finite-size charge corrections, 59 runs: 2 to 4 s each on 4 vCPUs (AMD EPYC), summing to 2.8 min.", "Its runs, timed or not, include those on the perfect crystal, and any on an element, but not those behind its hull of competing phases."]}}